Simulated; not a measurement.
{"material": "amorphous AlGaO₃ on monolayer MoTe₂", "family": "amorphous insulators on monolayer channels", "design": {"channel": "MoTe2", "host": "Al", "guest": "Ga", "share": 0.5, "nitrogen": 0}, "what": "one periodic stack of amorphous AlGaO₃ and monolayer MoTe₂, with two interfaces", "formula": "Al34Ga34Mo12H8O106Te24", "method": "A stack is periodic, with one perfect trigonal prismatic sheet of 12 formula units between the two faces of a film of the insulator. The film was melted and quenched alone by the learned potential PET-MAD, with every mass set to 25 u, and four hydrogens on each face, which extra anions balance (two H₂O in an oxide). Restraints kept it within 21 Å, the anions apart, and each hydrogen on an anion near its face. That potential, with D3's dispersion, laid the sheet on the film and set the stack's height. Then r²SCAN+rVV10 relaxed its atoms for up to about eight steps at Γ, and r²SCAN at one other k-point lined up the sheet and the film's middle by the potentials at their atoms. The insulator's edges are medians over 6 cells of the glass alone, which PET-MAD quenched and r²SCAN relaxed. They are from PBE0 with 1/ε∞ of exact exchange, in one snapshot of PET-MAD's zero-point and 300 K vibrations. The sheet is cut from the 2H crystal, as r²SCAN+rVV10 relaxes that. Its edges are the free sheet's in HSE06, each moved as spin–orbit coupling moves r²SCAN's. The code is our DFT code, but for the crystal, the spin–orbit shifts and the glass's ε∞, which are VASP's.", "check_against_measurements": {"summary": "This method failed its check, against 20 barriers for holes by photoemission on MoS₂ and WS₂ of one or more layers. A change of insulator was 1.31 eV off (root mean square), where 0.5 was allowed and predicting no change gives 1.28. The values were 1.0 eV off, and the worst, one each of TiO₂ and ZnO, 2.5 eV. Three changes of channel on silica were 0.95 eV off, against 0.57. Six conduction edges by internal photoemission were from 0.4 eV too low to 1.4 eV too high. These figures are from before hydrogen was tethered to the anions in the melt. The channel's gap, which the barrier for electrons subtracts, is unchecked, as are the density, the permittivity and the bonds.", "properties": {}}, "caveats": ["The barriers rest on the dipoles of the film's faces, which the potential and the assumed amount of hydrogen set, and the standard errors leave that out. The potential feels no long-range field, and nothing keeps a film unpolarised. So a stack's barriers are for the film's middle, between faces whose own can differ by 2 eV. An insulator that is grown on a sheet may meet it quite differently, and its screening of the sheet's gap isn't included.", "A stack has a gap if r²SCAN gives it over 0.3 eV at its one k-point. The others are averaged in, and the mean is unsound if they are the majority.", "By our own rule, a cell is partly crystallised if its cations' strongest Bragg peak is over half a perfect crystal's. Glassy ones have 0.15 to 0.4 of it, and some lie between.", "The hybrid's gaps of these glasses can miss those of real films by about 2 eV either way. Silica's is 9.9 eV against a measured 8.9 (Afanas'ev and Stesmans, 2000).", "The quick quench leaves defects in some films, such as molecules of water, or silicon with under four anions."], "this_stack": {"electron_barrier_ev": 0.239, "hole_barrier_ev": 4.214, "r2scan_gap_at_one_k_point_ev": 1.507}, "mean_of_all_stacks": {"electron_barrier_ev": 0.5, "hole_barrier_ev": 3.954, "percent_with_a_gap": 100.0}, "partly_crystallised": false, "strongest_bragg_peak_of_the_cations": 0.173, "closest_pair_across_without_hydrogen": {"atoms": "Te–O", "angstrom": 2.94}, "hydrogens_on_no_anion": 0, "oxygens_with_two_or_more_hydrogens": 0, "quench_ps": 15.0, "structure_from_learned_potential": {"lattice_angstrom": [[12.271, 0.0, 0.0], [-6.135, 10.627, 0.0], [0.0, 0.0, 27.623]], "sites_fractional": [["Mo", 0.1464, 0.6532, 0.0605], ["Te", 0.8139, 0.3211, 0.9943], ["Te", 0.8139, 0.3185, 0.1248], ["Mo", 0.3147, 0.9858, 0.0597], ["Te", 0.9771, 0.6515, 0.9972], ["Te", 0.9792, 0.6518, 0.1262], ["Mo", 0.1468, 0.1527, 0.0589], ["Te", 0.8152, 0.8186, 0.9956], ["Te", 0.8128, 0.8223, 0.124], ["Mo", 0.3137, 0.4872, 0.059], ["Te", 0.9814, 0.1543, 0.9931], ["Te", 0.9805, 0.1533, 0.1236], ["Mo", 0.48, 0.8195, 0.0593], ["Te", 0.1468, 0.4883, 0.9942], ["Te", 0.1469, 0.486, 0.1245], ["Mo", 0.4791, 0.3181, 0.0581], ["Te", 0.1469, 0.9834, 0.9951], ["Te", 0.1491, 0.9881, 0.125], ["Mo", 0.6464, 0.6528, 0.0595], ["Te", 0.3127, 0.3199, 0.9936], ["Te", 0.3138, 0.3195, 0.1234], ["Mo", 0.8143, 0.9879, 0.0585], ["Te", 0.4813, 0.6535, 0.9939], ["Te", 0.4799, 0.6531, 0.1244], ["Mo", 0.6476, 0.1534, 0.059], ["Te", 0.312, 0.8179, 0.9946], ["Te", 0.3143, 0.8201, 0.1252], ["Mo", 0.8117, 0.4849, 0.0608], ["Te", 0.4805, 0.1513, 0.9936], ["Te", 0.4813, 0.1538, 0.124], ["Mo", 0.9806, 0.8198, 0.0614], ["Te", 0.6478, 0.4868, 0.9944], ["Te", 0.6424, 0.4827, 0.1237], ["Mo", 0.9807, 0.3205, 0.059], ["Te", 0.6464, 0.9856, 0.9937], ["Te", 0.6475, 0.9869, 0.1239], ["Al", 0.923, 0.6622, 0.7823], ["Al", 0.6132, 0.1894, 0.6969], ["O", 0.8718, 0.2002, 0.5821], ["Ga", 0.4881, 0.7506, 0.5801], ["O", 0.7519, 0.19, 0.4909], ["Ga", 0.045, 0.8739, 0.5972], ["O", 0.3277, 0.8282, 0.7007], ["O", 0.7881, 0.9111, 0.7997], ["O", 0.499, 0.3763, 0.7216], ["Al", 0.3798, 0.8176, 0.4848], ["O", 0.1028, 0.4269, 0.5746], ["Al", 0.4678, 0.361, 0.4936], ["O", 0.9816, 0.3188, 0.497], ["O", 0.3508, 0.9333, 0.3567], ["O", 0.7189, 0.4869, 0.2977], ["O", 0.5758, 0.248, 0.6452], ["O", 0.3952, 0.3763, 0.3358], ["Ga", 0.8429, 0.6227, 0.2578], ["Al", 0.1168, 0.3254, 0.5286], ["O", 0.07, 0.6968, 0.8976], ["O", 0.7459, 0.5648, 0.562], ["O", 0.3269, 0.1583, 0.6884], ["O", 0.3278, 0.2085, 0.5006], ["O", 0.1379, 0.9054, 0.6552], ["O", 0.1414, 0.0413, 0.5685], ["O", 0.068, 0.2662, 0.8223], ["O", 0.4056, 0.2364, 0.5918], ["Ga", 0.6969, 0.9583, 0.4604], ["O", 0.7576, 0.9865, 0.5261], ["Al", 0.325, 0.719, 0.6613], ["O", 0.5525, 0.6079, 0.3909], ["Al", 0.8749, 0.1563, 0.5139], ["O", 0.3032, 0.9139, 0.495], ["O", 0.6882, 0.2484, 0.8367], ["Ga", 0.1836, 0.0222, 0.7891], ["Ga", 0.9859, 0.6016, 0.4305], ["Al", 0.339, 0.2611, 0.7356], ["Ga", 0.7755, 0.7012, 0.6951], ["Ga", 0.1033, 0.199, 0.7723], ["O", 0.7516, 0.2603, 0.2888], ["O", 0.4156, 0.3816, 0.4359], ["O", 0.9661, 0.4481, 0.8409], ["Al", 0.3737, 0.4505, 0.587], ["O", 0.8919, 0.4753, 0.5961], ["Al", 0.083, 0.6019, 0.8534], ["O", 0.7278, 0.145, 0.6793], ["Al", 0.2606, 0.473, 0.7269], ["Al", 0.7828, 0.5824, 0.3531], ["O", 0.468, 0.7694, 0.3355], ["Al", 0.6358, 0.6069, 0.5414], ["O", 0.5138, 0.1744, 0.4276], ["O", 0.3785, 0.7066, 0.4407], ["Ga", 0.4553, 0.3009, 0.6535], ["Ga", 0.0736, 0.5061, 0.6998], ["Al", 0.7678, 0.889, 0.5699], ["O", 0.0767, 0.6855, 0.7985], ["O", 0.9174, 0.726, 0.6317], ["O", 0.1789, 0.712, 0.3337], ["Ga", 0.3082, 0.9885, 0.6818], ["O", 0.0673, 0.9522, 0.4729], ["O", 0.2285, 0.4228, 0.4832], ["Ga", 0.113, 0.0243, 0.409], ["O", 0.8683, 0.1282, 0.3365], ["O", 0.9039, 0.7444, 0.8316], ["O", 0.229, 0.6084, 0.8545], ["O", 0.9764, 0.2874, 0.3952], ["Ga", 0.2495, 0.3417, 0.4278], ["O", 0.6496, 0.453, 0.3868], ["O", 0.8066, 0.5056, 0.7793], ["Ga", 0.0477, 0.8176, 0.8725], ["Al", 0.6398, 0.8285, 0.6753], ["O", 0.2171, 0.9305, 0.7444], ["O", 0.9466, 0.979, 0.3786], ["O", 0.1353, 0.7669, 0.4294], ["Ga", 0.0339, 0.7587, 0.6847], ["O", 0.4883, 0.1384, 0.5239], ["Ga", 0.4887, 0.7188, 0.3925], ["O", 0.3569, 0.9853, 0.6137], ["O", 0.6991, 0.6339, 0.4828], ["Ga", 0.649, 0.316, 0.3049], ["O", 0.5765, 0.8587, 0.7299], ["O", 0.3634, 0.8421, 0.2511], ["Al", 0.6806, 0.4587, 0.7321], ["O", 0.9097, 0.8908, 0.5611], ["O", 0.8546, 0.0821, 0.4455], ["O", 0.7977, 0.8681, 0.7023], ["O", 0.4851, 0.7806, 0.6444], ["Al", 0.9509, 0.1251, 0.3932], ["O", 0.1259, 0.8163, 0.556], ["Ga", 0.1031, 0.8187, 0.4889], ["O", 0.6059, 0.0145, 0.7883], ["O", 0.6653, 0.5966, 0.7444], ["Ga", 0.8551, 0.2777, 0.3384], ["Al", 0.0278, 0.5895, 0.3141], ["O", 0.3604, 0.8321, 0.7925], ["Ga", 0.8786, 0.3166, 0.4477], ["O", 0.9273, 0.7561, 0.7327], ["O", 0.0153, 0.4381, 0.3207], ["O", 0.2734, 0.1908, 0.7906], ["O", 0.1915, 0.9199, 0.8363], ["Ga", 0.3555, 0.8104, 0.3145], ["O", 0.4231, 0.8369, 0.5483], ["O", 0.9293, 0.5852, 0.3648], ["Al", 0.2326, 0.5604, 0.4549], ["O", 0.2804, 0.0614, 0.4131], ["O", 0.6272, 0.6794, 0.6616], ["Ga", 0.8811, 0.2237, 0.7112], ["O", 0.6235, 0.3931, 0.4865], ["O", 0.2362, 0.3139, 0.568], ["O", 0.6754, 0.308, 0.7397], ["O", 0.7717, 0.6505, 0.2063], ["O", 0.7255, 0.9366, 0.6239], ["O", 0.9745, 0.3549, 0.6688], ["Ga", 0.2118, 0.5915, 0.5655], ["Al", 0.5006, 0.448, 0.3816], ["Ga", 0.7328, 0.09, 0.6167], ["Ga", 0.4218, 0.1034, 0.3711], ["O", 0.0855, 0.5258, 0.4265], ["O", 0.2374, 0.5563, 0.6769], ["O", 0.7653, 0.2844, 0.3932], ["O", 0.2267, 0.6553, 0.5048], ["Al", 0.6335, 0.8853, 0.7912], ["O", 0.4127, 0.5701, 0.7427], ["Ga", 0.1042, 0.4413, 0.3734], ["O", 0.0371, 0.0191, 0.7754], ["O", 0.9468, 0.1273, 0.7292], ["O", 0.6289, 0.7417, 0.5591], ["O", 0.4849, 0.4718, 0.54], ["O", 0.7002, 0.7662, 0.8937], ["Al", 0.8911, 0.9689, 0.7473], ["O", 0.4764, 0.0539, 0.7136], ["O", 0.6045, 0.0781, 0.5819], ["O", 0.1219, 0.1844, 0.4105], ["O", 0.489, 0.2131, 0.3217], ["Al", 0.7835, 0.353, 0.7923], ["Al", 0.8229, 0.5584, 0.6164], ["O", 0.2588, 0.4804, 0.3945], ["Ga", 0.5981, 0.0834, 0.514], ["Al", 0.2172, 0.8284, 0.7888], ["O", 0.8462, 0.7236, 0.3096], ["Ga", 0.5196, 0.5484, 0.7045], ["O", 0.0236, 0.1523, 0.5218], ["O", 0.8181, 0.7129, 0.3963], ["O", 0.3607, 0.5849, 0.5766], ["Ga", 0.6635, 0.3343, 0.4285], ["O", 0.023, 0.6152, 0.7023], ["Al", 0.1885, 0.8355, 0.3727], ["O", 0.5424, 0.9501, 0.4697], ["Ga", 0.3711, 0.0897, 0.473], ["Al", 0.0235, 0.3717, 0.8046], ["Ga", 0.945, 0.3665, 0.6017], ["Ga", 0.4889, 0.1383, 0.5922], ["O", 0.43, 0.44, 0.6446], ["Al", 0.4655, 0.9175, 0.7404], ["Ga", 0.8233, 0.8308, 0.8503], ["Al", 0.0269, 0.0134, 0.5238], ["O", 0.9809, 0.9253, 0.8861], ["O", 0.0866, 0.8932, 0.3602], ["O", 0.9433, 0.6678, 0.485], ["O", 0.1301, 0.4669, 0.7575], ["Ga", 0.3727, 0.7098, 0.8277], ["O", 0.5349, 0.769, 0.8317], ["Al", 0.2877, 0.8591, 0.5715], ["Al", 0.6892, 0.6958, 0.4279], ["Al", 0.7842, 0.5406, 0.4985], ["O", 0.7418, 0.5241, 0.6723], ["O", 0.9811, 0.6121, 0.2585], ["O", 0.8361, 0.4497, 0.4583], ["O", 0.2273, 0.3143, 0.7269], ["Al", 0.2678, 0.1897, 0.5608], ["O", 0.8847, 0.3035, 0.767], ["O", 0.6502, 0.8156, 0.4274], ["O", 0.2378, 0.7167, 0.6089], ["Al", 0.923, 0.835, 0.3559], ["H", 0.4021, 0.3105, 0.3194], ["H", 0.8189, 0.0615, 0.3143], ["H", 0.4347, 0.84, 0.2377], ["H", 0.7003, 0.6557, 0.2177], ["H", 0.9985, 0.9837, 0.9124], ["H", 0.6233, 0.752, 0.8774], ["H", 0.7253, 0.259, 0.8682], ["H", 0.6206, 0.0829, 0.8105]]}, "structure_after_r2scan": {"lattice_angstrom": [[12.271, 0.0, 0.0], [-6.135, 10.627, 0.0], [0.0, 0.0, 27.623]], "sites_fractional": [["Mo", 0.1108, 0.5842, 0.0519], ["Te", 0.7773, 0.2531, 0.9866], ["Te", 0.7779, 0.2491, 0.117], ["Mo", 0.2806, 0.9177, 0.0512], ["Te", 0.9397, 0.5788, 0.9883], ["Te", 0.9443, 0.5827, 0.1184], ["Mo", 0.1114, 0.0837, 0.0502], ["Te", 0.7822, 0.7502, 0.9878], ["Te", 0.7787, 0.756, 0.115], ["Mo", 0.2779, 0.4186, 0.0507], ["Te", 0.9452, 0.0881, 0.9861], ["Te", 0.9454, 0.0853, 0.1152], ["Mo", 0.4456, 0.751, 0.0511], ["Te", 0.112, 0.4205, 0.9856], ["Te", 0.1122, 0.4183, 0.1167], ["Mo", 0.4437, 0.2502, 0.0508], ["Te", 0.1119, 0.9129, 0.9869], ["Te", 0.1139, 0.919, 0.1164], ["Mo", 0.6113, 0.5841, 0.0515], ["Te", 0.2781, 0.2515, 0.9855], ["Te", 0.2767, 0.2505, 0.1155], ["Mo", 0.7781, 0.9201, 0.0498], ["Te", 0.4463, 0.5851, 0.9857], ["Te", 0.4445, 0.5843, 0.1163], ["Mo", 0.6113, 0.0841, 0.051], ["Te", 0.2785, 0.7497, 0.9864], ["Te", 0.2793, 0.7514, 0.1167], ["Mo", 0.7753, 0.4158, 0.0534], ["Te", 0.4456, 0.0846, 0.9857], ["Te", 0.4456, 0.085, 0.1163], ["Mo", 0.9463, 0.7489, 0.0529], ["Te", 0.612, 0.4177, 0.9865], ["Te", 0.6072, 0.416, 0.117], ["Mo", 0.9461, 0.254, 0.0511], ["Te", 0.6104, 0.9178, 0.985], ["Te", 0.6122, 0.9179, 0.1159], ["Al", 0.9244, 0.6801, 0.7871], ["Al", 0.6213, 0.2052, 0.6999], ["O", 0.8788, 0.2135, 0.5837], ["Ga", 0.4963, 0.7643, 0.5817], ["O", 0.7594, 0.2007, 0.4919], ["Ga", 0.052, 0.8873, 0.5997], ["O", 0.3348, 0.8445, 0.7015], ["O", 0.7929, 0.9303, 0.8001], ["O", 0.5068, 0.3901, 0.7235], ["Al", 0.3877, 0.8303, 0.4866], ["O", 0.1108, 0.4407, 0.5763], ["Al", 0.4771, 0.3737, 0.4965], ["O", 0.9891, 0.3313, 0.4992], ["O", 0.3589, 0.945, 0.3596], ["O", 0.7281, 0.4955, 0.3006], ["O", 0.5844, 0.262, 0.6473], ["O", 0.3975, 0.3834, 0.341], ["Ga", 0.8492, 0.628, 0.2577], ["Al", 0.1248, 0.3388, 0.5307], ["O", 0.0717, 0.7129, 0.8982], ["O", 0.7552, 0.5801, 0.5642], ["O", 0.3342, 0.1732, 0.6898], ["O", 0.3356, 0.2216, 0.503], ["O", 0.1451, 0.9207, 0.6575], ["O", 0.1494, 0.0547, 0.5705], ["O", 0.0785, 0.2853, 0.8221], ["O", 0.415, 0.2514, 0.5936], ["Ga", 0.7048, 0.9717, 0.4619], ["O", 0.7651, 0.9998, 0.5279], ["Al", 0.3327, 0.735, 0.6626], ["O", 0.5608, 0.6201, 0.3925], ["Al", 0.8827, 0.1688, 0.5159], ["O", 0.3109, 0.9273, 0.4976], ["O", 0.6956, 0.2622, 0.838], ["Ga", 0.1877, 0.0367, 0.7914], ["Ga", 0.9944, 0.6139, 0.4327], ["Al", 0.3462, 0.276, 0.737], ["Ga", 0.7839, 0.7159, 0.6956], ["Ga", 0.1111, 0.2144, 0.7727], ["O", 0.7574, 0.2679, 0.2914], ["O", 0.4254, 0.3964, 0.4392], ["O", 0.9658, 0.462, 0.8399], ["Al", 0.3822, 0.4647, 0.5887], ["O", 0.8969, 0.4876, 0.5957], ["Al", 0.0823, 0.6162, 0.8547], ["O", 0.7342, 0.1592, 0.6812], ["Al", 0.2688, 0.4887, 0.7274], ["Al", 0.7923, 0.5945, 0.3542], ["O", 0.4762, 0.7835, 0.3382], ["Al", 0.6453, 0.6213, 0.5431], ["O", 0.5225, 0.1875, 0.4297], ["O", 0.3876, 0.7189, 0.4431], ["Ga", 0.465, 0.3158, 0.6555], ["Ga", 0.0819, 0.5217, 0.7002], ["Al", 0.7752, 0.9028, 0.5719], ["O", 0.078, 0.6986, 0.7988], ["O", 0.9225, 0.742, 0.6349], ["O", 0.1884, 0.7225, 0.3365], ["Ga", 0.3153, 0.0036, 0.6838], ["O", 0.0745, 0.9646, 0.4749], ["O", 0.2363, 0.4355, 0.4852], ["Ga", 0.12, 0.035, 0.4105], ["O", 0.8804, 0.1426, 0.338], ["O", 0.9097, 0.763, 0.8359], ["O", 0.2264, 0.618, 0.8531], ["O", 0.9847, 0.2993, 0.398], ["Ga", 0.2588, 0.3542, 0.43], ["O", 0.6588, 0.4671, 0.3894], ["O", 0.8119, 0.5222, 0.7824], ["Ga", 0.053, 0.842, 0.8797], ["Al", 0.6462, 0.8426, 0.6772], ["O", 0.2219, 0.9443, 0.7467], ["O", 0.9562, 0.9916, 0.3791], ["O", 0.1449, 0.7791, 0.4319], ["Ga", 0.0429, 0.7756, 0.6883], ["O", 0.4967, 0.1523, 0.5257], ["Ga", 0.4975, 0.7311, 0.3946], ["O", 0.3642, 0.0003, 0.6151], ["O", 0.7083, 0.6465, 0.4844], ["Ga", 0.6561, 0.3254, 0.3067], ["O", 0.5821, 0.8756, 0.7311], ["O", 0.3683, 0.8634, 0.2539], ["Al", 0.689, 0.4735, 0.7345], ["O", 0.9171, 0.9046, 0.5629], ["O", 0.8636, 0.0927, 0.4471], ["O", 0.8042, 0.8823, 0.7035], ["O", 0.4925, 0.7949, 0.6458], ["Al", 0.9602, 0.1373, 0.3949], ["O", 0.1323, 0.8294, 0.5582], ["Ga", 0.1105, 0.8313, 0.4911], ["O", 0.6068, 0.0281, 0.7907], ["O", 0.6736, 0.6123, 0.7454], ["Ga", 0.8639, 0.2899, 0.3401], ["Al", 0.0371, 0.6013, 0.3164], ["O", 0.3616, 0.8456, 0.794], ["Ga", 0.8871, 0.3294, 0.4497], ["O", 0.9334, 0.7691, 0.7353], ["O", 0.0229, 0.4491, 0.3233], ["O", 0.2779, 0.2054, 0.7916], ["O", 0.193, 0.9341, 0.8389], ["Ga", 0.3646, 0.8243, 0.3161], ["O", 0.4317, 0.8508, 0.5498], ["O", 0.9382, 0.5968, 0.3672], ["Al", 0.2415, 0.5733, 0.4569], ["O", 0.2884, 0.0747, 0.4154], ["O", 0.6345, 0.6941, 0.6626], ["Ga", 0.8888, 0.2402, 0.7123], ["O", 0.6326, 0.4054, 0.489], ["O", 0.2447, 0.3276, 0.5699], ["O", 0.6857, 0.3244, 0.7423], ["O", 0.7649, 0.6199, 0.2044], ["O", 0.7318, 0.9503, 0.6255], ["O", 0.9828, 0.3694, 0.6694], ["Ga", 0.2198, 0.6055, 0.5674], ["Al", 0.5093, 0.4598, 0.3845], ["Ga", 0.7403, 0.1042, 0.6188], ["Ga", 0.4294, 0.1148, 0.3735], ["O", 0.094, 0.5378, 0.4288], ["O", 0.2462, 0.5722, 0.6776], ["O", 0.7745, 0.2977, 0.3951], ["O", 0.235, 0.6685, 0.5065], ["Al", 0.6373, 0.9009, 0.7927], ["O", 0.4208, 0.5851, 0.7434], ["Ga", 0.112, 0.4526, 0.3759], ["O", 0.0429, 0.0343, 0.7756], ["O", 0.9545, 0.1434, 0.7294], ["O", 0.6369, 0.7554, 0.5604], ["O", 0.4942, 0.4862, 0.542], ["O", 0.6986, 0.7816, 0.8915], ["Al", 0.8966, 0.9854, 0.7483], ["O", 0.4826, 0.07, 0.7157], ["O", 0.6129, 0.093, 0.5836], ["O", 0.131, 0.1967, 0.4125], ["O", 0.4967, 0.2258, 0.3247], ["Al", 0.7975, 0.3729, 0.7963], ["Al", 0.8325, 0.573, 0.619], ["O", 0.2673, 0.493, 0.3968], ["Ga", 0.6058, 0.0962, 0.5158], ["Al", 0.2184, 0.8428, 0.7925], ["O", 0.8559, 0.7339, 0.3096], ["Ga", 0.5282, 0.563, 0.7059], ["O", 0.0317, 0.1657, 0.5242], ["O", 0.826, 0.7262, 0.3966], ["O", 0.3688, 0.5986, 0.5781], ["Ga", 0.6726, 0.3476, 0.4306], ["O", 0.0253, 0.6251, 0.6955], ["Al", 0.1968, 0.8458, 0.3749], ["O", 0.5499, 0.963, 0.4713], ["Ga", 0.3791, 0.1034, 0.4751], ["Al", 0.0325, 0.3899, 0.8053], ["Ga", 0.9523, 0.3806, 0.6028], ["Ga", 0.4976, 0.1529, 0.5941], ["O", 0.4387, 0.4543, 0.6462], ["Al", 0.4696, 0.9329, 0.7426], ["Ga", 0.8285, 0.8508, 0.8515], ["Al", 0.0348, 0.0266, 0.5257], ["O", 0.987, 0.9544, 0.8834], ["O", 0.0944, 0.9028, 0.3624], ["O", 0.9517, 0.6801, 0.4872], ["O", 0.1383, 0.4839, 0.7578], ["Ga", 0.3737, 0.7239, 0.8301], ["O", 0.5354, 0.7818, 0.8317], ["Al", 0.2958, 0.874, 0.5729], ["Al", 0.6983, 0.7083, 0.4293], ["Al", 0.7932, 0.5526, 0.5013], ["O", 0.7478, 0.5366, 0.674], ["O", 0.9906, 0.624, 0.2613], ["O", 0.8448, 0.4619, 0.4608], ["O", 0.2353, 0.33, 0.7273], ["Al", 0.2759, 0.2032, 0.5633], ["O", 0.8936, 0.3204, 0.7678], ["O", 0.6578, 0.8272, 0.43], ["O", 0.2465, 0.7321, 0.61], ["Al", 0.9315, 0.8469, 0.3556], ["H", 0.4048, 0.3199, 0.323], ["H", 0.8357, 0.0776, 0.3145], ["H", 0.4387, 0.8672, 0.237], ["H", 0.6894, 0.6213, 0.2128], ["H", 0.0036, 0.0193, 0.9068], ["H", 0.6226, 0.7673, 0.8741], ["H", 0.7211, 0.269, 0.8713], ["H", 0.6245, 0.0987, 0.8124]]}, "definitions": "The barrier for holes is the channel's valence edge less the insulator's, and that for electrons is the insulator's conduction edge less the channel's. By our own rule, the glass's valence edge passes over one filled level for every 20 anions, which in oxides usually puts it 0.2 to 0.7 eV under the highest, and with nitrogen can put it further. Its conduction edge passes over up to as many empty levels that are spread over fewer than ten atoms.", "run_times": ["r²SCAN and HSE06 on the channel in our DFT code, 2 runs (3 to 12 atoms): 17 to 235 s each on 16 vCPUs (AMD EPYC, Intel Xeon).", "melt, quench and vibrations of the glass with PET-MAD, 6 runs (125 atoms): 2,563 to 3,198 s each on 4 vCPUs (AMD EPYC).", "r²SCAN relaxation of the glass in our DFT code, 6 runs (125 atoms): 83 to 258 s each on 16 vCPUs (AMD EPYC).", "levels of the glass in our DFT code, once with HSE06 and twice with dielectric-dependent PBE0, 6 runs (125 atoms): 264 to 330 s each on 16 vCPUs (AMD EPYC).", "melt and quench of the film with PET-MAD, 16 runs (182 atoms): 2,465 to 5,825 s each on 4 vCPUs (AMD EPYC).", "relaxation of the sheet on the film with PET-MAD and D3, 16 runs (218 atoms): 410 to 1,453 s each on 4 vCPUs (AMD EPYC).", "r²SCAN+rVV10 relaxation of the stack in our DFT code, 16 runs (218 atoms): 96 to 310 s each on 16 vCPUs (AMD EPYC, Intel Xeon)."]}